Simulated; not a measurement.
{"material": "Sb on InAs(001)", "family": "semiconductors under one contact", "design": {"semiconductor": "InAs", "face": "(001)", "contact": "Sb"}, "name": "Sb on InAs(001)", "semiconductor": "InAs", "semiconductor_face": "(001)", "contact": "Sb", "contact_structure": "arsenic type", "contact_space_group": "R-3m", "spin": "none, so any magnetic order is left out", "terminating_element": null, "segregated_element": null, "method": "Periodic cells of alternating semiconductor and contact, each with two interfaces and its own orientation of the contact, which takes the strain. The learned potential PET-MAD chose each cell's endings and arrangement. Our DFT code then relaxed all but the semiconductor's middle in r²SCAN (PAW, 480 eV). A barrier joins r²SCAN's Fermi level to the bulk's HSE06 band edges through the electrostatic potential in that middle, with spin–orbit coupling in the valence edge. It and the interface energy are means of the cell's two interfaces. The interface energy is against the bulk semiconductor and the strained contact, whose strain energy is the learned potential's, at the chemical potentials given, which are in the middle of any range that is left free, and against the pure element for any added atoms. That with no reservoir has each cell at the potentials that favour it least, of those that the two crystals allow. A relaxation has settled once its forces are under 0.12 eV/Å and the next step promises under 0.03 eV, or once they are under 0.35 eV/Å and two steps have gained under 0.03 eV.", "check_against_measurements": {"summary": "The calculated electron barriers were compared with 84 published values, for cleanly laid metals and a few silicides on 16 semiconductors, and their difference between two semiconductors under one contact was 0.42 eV off (root mean square), or 0.38 eV without two partly finished cases. Diamond, SiC, GaN and ZnO were then set aside, as their barriers had been 0.6 to 1.2 eV off in separate checks of changing the contact, and on the other eleven it was 0.30 eV off, against 0.58 eV for predicting none, with barriers that were 0.16 eV too low on average, and nearly 0.4 eV on ZnS, ZnTe and CdTe. The difference between two contacts on one III–V crystal was worse than predicting none, and so was that between two nitrides or other such compounds on Si or Ge. On Ge, counting a later comparison, six of the seven contacts that were calculated under 0.35 eV measure 0.49 to 0.60. The ordered alloys, InAs, GaSb, AlSb, AlP, BP, BAs, BeTe, CdSe, the polar faces of CdS, compound contacts on any of these but Si and Ge, hole barriers, interface energies and the effect of changing the face are unchecked.", "properties": {"electron barrier": {"bar": "missed, with an error in a change of 0.42 eV, against a bar of 0.40 and 1.50 for predicting no change, once two partly finished cases are counted", "least_change_taken_as_resolved": "0.45 eV"}}, "failed": {"a barrier's change between two contacts on one III–V crystal": "an error in a change of 0.22 eV, against a bar of 0.40 and 0.17 for predicting no change", "a barrier's change between two nitrides or other such compounds on Si or Ge": "an error in a change of 0.36 eV, against a bar of 0.40 and 0.26 for predicting no change"}}, "notes": ["arsenic's chemical potential is against its layers as r²SCAN relaxed them, which lie much further apart than in grey arsenic", "every interface is clean and at 0 K; the search lets the outer 3 to 4 Å of each crystal mix, which for a reactive metal can take up most or all of the contact, as that may be only 11 Å thick", "the search is short and can miss the lowest arrangement, and the barriers have no image lowering or band bending", "the k-mesh is shifted to leave out the zone's centre, so states at a band's very edge aren't sampled; a negative barrier means that the Fermi level lies in the band, and its size is rough", "VASP supplied the band edges' small steps from the k-mesh to the true extrema, and the spin–orbit shift"], "caution": "Some of these results are doubtful; see the notes after them.", "electron_barrier_eV": -0.51, "hole_barrier_eV": 0.76, "hse06_band_gap_eV": 0.25, "interface_energy_J_per_m2": 0.65, "interface_energy_with_no_reservoir_J_per_m2": 0.8, "values_are": "means over the cells", "cells_without_a_result": 0, "barrier_standard_error_eV": 0.08, "barrier_standard_error_is": "from the 0.14 eV by which such a contact's cells usually scatter", "chemical_potentials_against_the_elements_eV": {"In": -0.39, "As": -0.39, "Sb": 0.0}, "cells": [{"contact_face": "(10-11)", "contact_strains_percent": [6.3, -0.5], "area_angstrom2": 74.6, "formula": "As32In36Sb32", "electron_barrier_eV": -0.58, "hole_barrier_eV": 0.82, "interface_energy_J_per_m2": 0.53, "rough_electron_barriers_at_the_semiconductors_upper_and_lower_faces_from_the_field_in_its_middle_eV": [-0.34, -0.81], "k_mesh": [4, 4, 1], "largest_force_eV_per_angstrom": 0.073, "relaxation_settled": true, "thickest_mixed_layer_angstrom": 0.0, "contact_atoms": 32, "contact_atoms_over_3.6_angstrom_from_the_semiconductors": 24, "structure_from_the_learned_potential": {"lattice_angstrom": [[8.638, 0.0, 0.0], [0.0, 8.638, 0.0], [4.24, 2.183, 41.004]], "species": ["Sb", "Sb", "Sb", "Sb", "Sb", "Sb", "Sb", "Sb", "In", "In", "In", "In", "As", "As", "As", "As", "In", "In", "In", "In", "As", "As", "As", "As", "In", "In", "In", "In", "As", "As", "As", "As", "In", "In", "In", "In", "As", "As", "As", "As", "In", "In", "In", "In", "As", "As", "As", "As", "In", "In", "In", "In", "As", "As", "As", "As", "In", "In", "In", "In", "As", "As", "As", "As", "In", "In", "In", "In", "As", "As", "As", "As", "In", "In", "In", "In", "Sb", "Sb", "Sb", "Sb", "Sb", "Sb", "Sb", "Sb", "Sb", "Sb", "Sb", "Sb", "Sb", "Sb", "Sb", "Sb", "Sb", "Sb", "Sb", "Sb", "Sb", "Sb", "Sb", "Sb"], "cartesian_positions_angstrom": [[8.112, 8.644, -15.166], [8.118, 4.29, -15.162], [4.999, 4.262, -15.0], [4.999, 8.668, -14.995], [8.546, 6.469, -13.344], [8.564, 2.147, -13.32], [4.401, 2.146, -13.179], [4.302, 6.463, -13.272], [2.123, 2.149, -11.504], [2.093, 6.469, -11.504], [6.447, 6.469, -11.436], [6.523, 2.149, -11.352], [2.146, 8.628, -9.992], [2.146, 4.309, -9.993], [6.495, 8.607, -9.914], [6.495, 4.331, -9.915], [4.313, -0.006, -8.396], [4.313, 4.317, -8.397], [0.01, 8.627, -8.374], [0.01, 4.318, -8.374], [4.311, 6.474, -6.898], [4.311, 2.155, -6.902], [0.011, 6.472, -6.882], [0.008, 2.153, -6.891], [6.478, 2.16, -5.344], [6.478, 6.478, -5.344], [2.16, 2.16, -5.344], [2.16, 6.478, -5.344], [6.478, 4.319, -3.818], [6.478, 0.0, -3.818], [2.16, 4.319, -3.818], [2.16, 0.0, -3.818], [0.0, 0.0, -2.29], [0.0, 4.319, -2.29], [4.319, 0.0, -2.29], [4.319, 4.319, -2.29], [0.0, 2.16, -0.764], [0.0, 6.478, -0.764], [4.319, 2.16, -0.764], [4.319, 6.478, -0.764], [2.16, 6.478, 0.764], [2.16, 2.16, 0.764], [6.478, 6.478, 0.764], [6.478, 2.16, 0.764], [2.16, 0.0, 2.29], [2.16, 4.319, 2.29], [6.478, 0.0, 2.29], [6.478, 4.319, 2.29], [4.319, 4.319, 3.818], [4.319, 0.0, 3.818], [0.0, 4.319, 3.818], [0.0, 0.0, 3.818], [4.319, 6.478, 5.344], [4.319, 2.16, 5.344], [0.0, 6.478, 5.344], [0.0, 2.16, 5.344], [6.481, 2.134, 6.851], [6.481, 6.513, 6.851], [2.154, 2.182, 6.882], [2.154, 6.469, 6.882], [6.506, 4.323, 8.314], [6.496, 0.004, 8.419], [2.141, 8.644, 8.406], [2.143, 4.325, 8.445], [4.396, 4.328, 9.845], [4.307, 0.007, 9.904], [8.567, 4.327, 9.934], [0.014, 0.009, 9.973], [4.342, 2.182, 11.405], [4.343, 6.472, 11.408], [8.543, 6.485, 11.514], [8.546, 2.169, 11.516], [2.151, 2.907, 12.667], [2.148, 5.761, 12.667], [6.373, 2.203, 13.08], [6.374, 6.471, 13.083], [6.778, 0.019, 14.854], [6.731, 4.335, 14.923], [2.798, 2.154, 15.374], [2.798, 6.506, 15.376], [4.355, 4.329, 16.519], [4.46, 8.648, 16.49], [0.374, 2.158, 16.878], [0.374, 6.5, 16.88], [1.213, 4.332, 18.624], [5.984, 6.547, 18.658], [1.225, 0.014, 18.684], [5.976, 2.115, 18.663], [7.346, 4.328, 20.052], [3.589, 6.52, 20.322], [7.353, 8.647, 20.164], [3.58, 2.127, 20.325], [9.084, 6.385, 22.086], [4.31, 0.008, 22.173], [9.077, 2.274, 22.096], [4.51, 4.328, 22.058], [6.97, 5.784, 24.041], [1.703, 8.646, 23.545], [6.97, 2.879, 24.06], [1.994, 4.327, 23.499]]}, "structure_relaxed_in_r2scan": {"lattice_angstrom": [[8.638, 0.0, 0.0], [0.0, 8.638, 0.0], [4.333, 2.169, 41.229]], "species": ["Sb", "Sb", "Sb", "Sb", "Sb", "Sb", "Sb", "Sb", "In", "In", "In", "In", "As", "As", "As", "As", "In", "In", "In", "In", "As", "As", "As", "As", "In", "In", "In", "In", "As", "As", "As", "As", "In", "In", "In", "In", "As", "As", "As", "As", "In", "In", "In", "In", "As", "As", "As", "As", "In", "In", "In", "In", "As", "As", "As", "As", "In", "In", "In", "In", "As", "As", "As", "As", "In", "In", "In", "In", "As", "As", "As", "As", "In", "In", "In", "In", "Sb", "Sb", "Sb", "Sb", "Sb", "Sb", "Sb", "Sb", "Sb", "Sb", "Sb", "Sb", "Sb", "Sb", "Sb", "Sb", "Sb", "Sb", "Sb", "Sb", "Sb", "Sb", "Sb", "Sb"], "cartesian_positions_angstrom": [[8.358, 8.634, -15.037], [8.356, 4.324, -15.038], [4.936, 4.238, -15.233], [4.932, 8.71, -15.229], [8.6, 6.478, -13.212], [8.566, 2.16, -13.21], [4.376, 2.158, -13.309], [4.318, 6.473, -13.434], [2.182, 2.16, -11.537], [2.214, 6.478, -11.533], [6.371, 6.478, -11.511], [6.422, 2.159, -11.41], [2.178, 8.639, -9.99], [2.178, 4.318, -9.989], [6.46, 8.613, -9.936], [6.461, 4.343, -9.937], [4.312, -0.001, -8.397], [4.312, 4.319, -8.397], [0.007, 8.63, -8.429], [0.007, 4.325, -8.429], [4.312, 6.478, -6.875], [4.314, 2.159, -6.878], [0.007, 6.478, -6.89], [0.003, 2.159, -6.901], [6.478, 2.16, -5.344], [6.478, 6.478, -5.344], [2.16, 2.16, -5.344], [2.16, 6.478, -5.344], [6.478, 4.319, -3.818], [6.478, 0.0, -3.818], [2.16, 4.319, -3.818], [2.16, 0.0, -3.818], [0.0, 0.0, -2.29], [0.0, 4.319, -2.29], [4.319, 0.0, -2.29], [4.319, 4.319, -2.29], [0.0, 2.16, -0.764], [0.0, 6.478, -0.764], [4.319, 2.16, -0.764], [4.319, 6.478, -0.764], [2.16, 6.478, 0.764], [2.16, 2.16, 0.764], [6.478, 6.478, 0.764], [6.478, 2.16, 0.764], [2.16, 0.0, 2.29], [2.16, 4.319, 2.29], [6.478, 0.0, 2.29], [6.478, 4.319, 2.29], [4.319, 4.319, 3.818], [4.319, 0.0, 3.818], [0.0, 4.319, 3.818], [0.0, 0.0, 3.818], [4.319, 6.478, 5.344], [4.319, 2.16, 5.344], [0.0, 6.478, 5.344], [0.0, 2.16, 5.344], [6.483, 2.128, 6.866], [6.483, 6.511, 6.867], [2.156, 2.182, 6.898], [2.156, 6.458, 6.898], [6.519, 4.32, 8.322], [6.499, 0.001, 8.428], [2.149, 8.639, 8.407], [2.159, 4.32, 8.463], [4.423, 4.32, 9.89], [4.31, 0.001, 9.93], [8.576, 4.32, 9.966], [0.023, 0.001, 9.992], [4.362, 2.167, 11.436], [4.363, 6.474, 11.435], [8.572, 6.484, 11.526], [8.572, 2.157, 11.526], [2.167, 2.907, 12.73], [2.168, 5.736, 12.73], [6.41, 2.183, 13.118], [6.411, 6.46, 13.119], [6.85, 0.003, 14.894], [6.712, 4.322, 14.935], [2.806, 2.078, 15.402], [2.806, 6.569, 15.402], [4.299, 4.324, 16.486], [4.56, 8.642, 16.591], [0.418, 2.176, 16.977], [0.419, 6.473, 16.976], [1.263, 4.325, 18.771], [5.871, 6.512, 18.729], [1.2, 0.005, 18.764], [5.87, 2.136, 18.73], [7.364, 4.324, 20.08], [3.623, 6.536, 20.547], [7.307, 8.643, 20.131], [3.621, 2.116, 20.548], [8.838, 6.406, 22.175], [4.296, 0.007, 22.467], [8.84, 2.242, 22.175], [4.441, 4.326, 22.3], [6.828, 5.819, 24.26], [1.59, 8.644, 23.56], [6.825, 2.828, 24.257], [1.771, 4.324, 23.469]]}}, {"contact_face": "(01-12)", "contact_strains_percent": [-0.5, -6.2], "area_angstrom2": 37.3, "formula": "As16In18Sb20", "electron_barrier_eV": -0.56, "hole_barrier_eV": 0.8, "interface_energy_J_per_m2": 0.85, "k_mesh": [4, 4, 1], "largest_force_eV_per_angstrom": 0.186, "relaxation_settled": false, "thickest_mixed_layer_angstrom": 0.0, "contact_atoms": 20, "contact_atoms_over_3.6_angstrom_from_the_semiconductors": 12, "structure_from_the_learned_potential": {"lattice_angstrom": [[4.319, 4.319, 0.0], [-4.319, 4.319, 0.0], [-0.02, -0.111, 42.402]], "species": ["Sb", "Sb", "Sb", "Sb", "In", "In", "As", "As", "In", "In", "As", "As", "In", "In", "As", "As", "In", "In", "As", "As", "In", "In", "As", "As", "In", "In", "As", "As", "In", "In", "As", "As", "In", "In", "As", "As", "In", "In", "Sb", "Sb", "Sb", "Sb", "Sb", "Sb", "Sb", "Sb", "Sb", "Sb", "Sb", "Sb", "Sb", "Sb", "Sb", "Sb"], "cartesian_positions_angstrom": [[-1.226, 4.329, -14.658], [3.093, 4.328, -14.658], [0.186, 2.163, -13.36], [0.186, 6.482, -13.36], [-1.907, 2.146, -11.436], [-1.907, 6.466, -11.436], [-2.191, 4.307, -9.95], [2.128, 4.307, -9.95], [4.282, 4.316, -8.391], [-0.037, 4.316, -8.391], [0.0, 2.156, -6.886], [0.0, 6.474, -6.886], [-2.16, 2.16, -5.344], [2.16, 2.16, -5.344], [-2.16, 4.319, -3.818], [2.16, 4.319, -3.818], [4.319, 4.319, -2.29], [0.0, 4.319, -2.29], [0.0, 2.16, -0.764], [0.0, 6.478, -0.764], [-2.16, 2.16, 0.764], [2.16, 2.16, 0.764], [-2.16, 4.319, 2.29], [2.16, 4.319, 2.29], [4.319, 4.319, 3.818], [0.0, 4.319, 3.818], [0.0, 2.16, 5.344], [0.0, 6.478, 5.344], [2.159, 6.484, 6.855], [-2.16, 6.484, 6.855], [-2.16, 4.326, 8.404], [2.158, 4.326, 8.404], [-0.002, 4.376, 9.898], [-0.002, 0.057, 9.898], [0.0, 6.531, 11.466], [0.0, 2.212, 11.465], [2.159, 6.217, 12.936], [-2.16, 6.216, 12.936], [2.155, 4.139, 14.891], [-2.164, 4.14, 14.891], [-0.005, 5.572, 16.141], [-0.005, 1.254, 16.141], [-0.0, 4.438, 18.841], [-0.0, 8.757, 18.841], [2.144, 6.386, 19.04], [-2.175, 6.386, 19.04], [-2.171, 6.508, 22.055], [2.148, 6.508, 22.055], [-0.054, 8.444, 22.037], [-0.054, 4.125, 22.037], [0.146, 4.212, 25.096], [0.146, 8.531, 25.096], [2.062, 6.334, 25.298], [-2.256, 6.335, 25.298]]}, "structure_relaxed_in_r2scan": {"lattice_angstrom": [[4.319, 4.319, 0.0], [-4.319, 4.319, 0.0], [1.321, 0.132, 42.047]], "species": ["Sb", "Sb", "Sb", "Sb", "In", "In", "As", "As", "In", "In", "As", "As", "In", "In", "As", "As", "In", "In", "As", "As", "In", "In", "As", "As", "In", "In", "As", "As", "In", "In", "As", "As", "In", "In", "As", "As", "In", "In", "Sb", "Sb", "Sb", "Sb", "Sb", "Sb", "Sb", "Sb", "Sb", "Sb", "Sb", "Sb", "Sb", "Sb", "Sb", "Sb"], "cartesian_positions_angstrom": [[-1.866, 4.413, -14.075], [2.454, 4.413, -14.075], [0.151, 2.251, -13.567], [0.151, 6.57, -13.567], [-1.962, 2.162, -11.48], [-1.962, 6.481, -11.48], [-2.16, 4.321, -9.926], [2.159, 4.321, -9.926], [4.31, 4.316, -8.386], [-0.009, 4.316, -8.386], [0.004, 2.157, -6.867], [0.004, 6.476, -6.867], [-2.16, 2.16, -5.344], [2.16, 2.16, -5.344], [-2.16, 4.319, -3.818], [2.16, 4.319, -3.818], [4.319, 4.319, -2.29], [0.0, 4.319, -2.29], [0.0, 2.16, -0.764], [0.0, 6.478, -0.764], [-2.16, 2.16, 0.764], [2.16, 2.16, 0.764], [-2.16, 4.319, 2.29], [2.16, 4.319, 2.29], [4.319, 4.319, 3.818], [0.0, 4.319, 3.818], [0.0, 2.16, 5.344], [0.0, 6.478, 5.344], [2.157, 6.427, 6.869], [-2.162, 6.427, 6.869], [-2.179, 4.259, 8.395], [2.14, 4.259, 8.395], [-0.022, 4.261, 9.92], [-0.022, -0.058, 9.92], [-0.037, 6.405, 11.464], [-0.037, 2.086, 11.464], [2.12, 6.108, 12.994], [-2.2, 6.107, 12.994], [2.028, 3.993, 14.994], [-2.291, 3.993, 14.994], [-0.14, 5.824, 15.733], [-0.14, 1.506, 15.733], [0.01, 4.772, 18.618], [0.01, 9.09, 18.618], [2.146, 6.948, 18.535], [-2.174, 6.948, 18.534], [-2.112, 6.818, 21.807], [2.207, 6.818, 21.807], [0.008, 9.006, 21.75], [0.008, 4.688, 21.75], [0.052, 4.607, 24.964], [0.052, 8.926, 24.964], [2.227, 6.772, 24.894], [-2.092, 6.772, 24.894]]}}, {"contact_face": "(01-12)", "contact_strains_percent": [-0.5, -6.2], "area_angstrom2": 93.3, "formula": "As40In43Sb52", "electron_barrier_eV": -0.41, "hole_barrier_eV": 0.66, "interface_energy_J_per_m2": 0.58, "k_mesh": [4, 4, 1], "largest_force_eV_per_angstrom": 0.097, "relaxation_settled": true, "thickest_mixed_layer_angstrom": 0.0, "contact_atoms": 52, "contact_atoms_over_3.6_angstrom_from_the_semiconductors": 40, "structure_from_the_learned_potential": {"lattice_angstrom": [[4.319, 8.638, 0.0], [-8.638, 4.319, 0.0], [0.268, -4.923, 42.612]], "species": ["Sb", "Sb", "Sb", "Sb", "Sb", "Sb", "Sb", "Sb", "Sb", "Sb", "In", "Sb", "In", "In", "In", "As", "As", "As", "As", "As", "In", "In", "In", "In", "In", "As", "As", "As", "As", "As", "In", "In", "In", "In", "In", "As", "As", "As", "As", "As", "In", "In", "In", "In", "In", "As", "As", "As", "As", "As", "In", "In", "In", "In", "In", "As", "As", "As", "As", "As", "In", "In", "In", "In", "In", "As", "As", "As", "As", "As", "In", "In", "In", "In", "In", "As", "As", "As", "As", "As", "In", "In", "In", "In", "In", "As", "As", "As", "As", "As", "In", "In", "In", "Sb", "In", "Sb", "Sb", "Sb", "Sb", "Sb", "Sb", "Sb", "Sb", "Sb", "Sb", "Sb", "Sb", "Sb", "Sb", "Sb", "Sb", "Sb", "Sb", "Sb", "Sb", "Sb", "Sb", "Sb", "Sb", "Sb", "Sb", "Sb", "Sb", "Sb", "Sb", "Sb", "Sb", "Sb", "Sb", "Sb", "Sb", "Sb", "Sb", "Sb", "Sb"], "cartesian_positions_angstrom": [[-3.782, 9.809, -14.584], [2.239, 8.952, -14.512], [-4.635, 3.82, -14.379], [-7.253, 7.276, -14.244], [-1.129, 6.402, -14.283], [-7.518, 4.002, -14.247], [-0.622, 9.241, -14.168], [-4.038, 6.62, -13.866], [-1.508, 3.126, -14.151], [2.04, 5.808, -14.033], [-2.475, 6.507, -11.429], [-2.69, 10.839, -11.488], [-7.202, 6.444, -11.281], [2.977, 6.381, -11.323], [-1.438, 2.242, -11.386], [2.198, 8.638, -10.105], [-2.144, 4.361, -9.95], [-6.4, 8.586, -9.905], [-2.209, 8.662, -9.913], [-6.51, 4.272, -9.878], [0.062, 8.637, -8.506], [0.047, 4.408, -8.396], [-4.294, 4.245, -8.396], [4.238, 8.656, -8.366], [-4.322, 8.568, -8.296], [0.007, 10.737, -6.899], [-4.317, 6.392, -6.855], [-4.324, 10.792, -6.872], [-0.006, 2.208, -6.895], [0.007, 6.543, -6.889], [2.16, 6.478, -5.344], [-2.16, 2.16, -5.344], [-2.16, 6.478, -5.344], [-2.16, 10.797, -5.344], [-6.478, 6.478, -5.344], [2.16, 8.638, -3.818], [-2.16, 4.319, -3.818], [-2.16, 8.638, -3.818], [-6.478, 4.319, -3.818], [2.16, 4.319, -3.818], [-4.319, 8.638, -2.29], [0.0, 0.0, -2.29], [0.0, 4.319, -2.29], [0.0, 8.638, -2.29], [-4.319, 4.319, -2.29], [-4.319, 10.797, -0.764], [0.0, 2.16, -0.764], [0.0, 6.478, -0.764], [-4.319, 2.16, -0.764], [-4.319, 6.478, -0.764], [-2.16, 6.478, 0.764], [-2.16, 10.797, 0.764], [-6.478, 6.478, 0.764], [2.16, 6.478, 0.764], [-2.16, 2.16, 0.764], [-2.16, 8.638, 2.29], [-6.478, 4.319, 2.29], [2.16, 4.319, 2.29], [2.16, 8.638, 2.29], [-2.16, 4.319, 2.29], [0.0, 4.319, 3.818], [0.0, 8.638, 3.818], [-4.319, 4.319, 3.818], [-4.319, 8.638, 3.818], [4.319, 8.638, 3.818], [0.0, 6.478, 5.344], [-4.319, 2.16, 5.344], [-4.319, 6.478, 5.344], [-4.319, 10.797, 5.344], [0.0, 2.16, 5.344], [-6.476, 6.454, 6.86], [2.159, 6.499, 6.854], [-2.164, 2.171, 6.853], [-2.16, 6.484, 6.868], [-2.162, 10.81, 6.865], [-6.388, 8.64, 8.356], [-2.156, 4.318, 8.393], [2.087, 8.657, 8.405], [-6.528, 4.311, 8.428], [-2.112, 8.653, 8.417], [0.08, 4.341, 9.798], [-4.333, 4.265, 9.893], [4.22, 8.679, 9.912], [-4.255, 8.67, 9.918], [-0.012, 8.714, 10.016], [-4.284, 6.459, 11.415], [-0.067, 6.445, 11.422], [0.022, 2.25, 11.394], [-4.377, 10.817, 11.481], [-4.348, 2.211, 11.616], [-2.089, 2.968, 12.827], [-2.26, 11.531, 12.918], [-6.484, 5.773, 12.766], [-2.219, 5.925, 13.046], [2.079, 6.183, 12.921], [-1.367, 2.018, 15.478], [2.17, 4.568, 15.32], [-2.979, 11.414, 15.724], [-0.458, 7.972, 15.718], [-3.892, 5.39, 15.774], [2.79, 7.425, 15.754], [-6.748, 5.613, 15.845], [-4.17, 2.161, 16.021], [-3.306, 8.221, 15.971], [-0.641, 4.786, 15.964], [-3.626, 5.12, 18.888], [2.417, 4.27, 19.006], [-0.183, 7.706, 18.818], [-2.762, 11.171, 19.043], [-1.045, 1.659, 19.057], [-0.732, 4.858, 18.87], [-3.348, 8.34, 18.873], [2.702, 7.482, 18.745], [-4.202, 2.284, 18.885], [-6.824, 5.768, 18.817], [-0.497, 4.553, 22.227], [-3.066, 7.99, 22.194], [2.946, 7.144, 22.131], [-3.964, 1.927, 22.226], [-6.54, 5.404, 22.15], [2.361, 4.319, 21.902], [-0.23, 7.754, 21.917], [-2.815, 11.218, 22.001], [-1.076, 1.731, 21.996], [-3.662, 5.196, 21.901], [2.628, 3.973, 25.238], [0.047, 7.451, 25.322], [-2.535, 10.896, 25.382], [-0.824, 1.365, 25.332], [-3.428, 4.834, 25.167], [-3.12, 8.063, 25.246], [2.924, 7.192, 25.094], [-3.988, 2.002, 25.123], [-6.596, 5.468, 25.078], [-0.539, 4.599, 25.321]]}, "structure_relaxed_in_r2scan": {"lattice_angstrom": [[4.319, 8.638, 0.0], [-8.638, 4.319, 0.0], [0.496, -4.344, 42.91]], "species": ["Sb", "Sb", "Sb", "Sb", "Sb", "Sb", "Sb", "Sb", "Sb", "Sb", "In", "Sb", "In", "In", "In", "As", "As", "As", "As", "As", "In", "In", "In", "In", "In", "As", "As", "As", "As", "As", "In", "In", "In", "In", "In", "As", "As", "As", "As", "As", "In", "In", "In", "In", "In", "As", "As", "As", "As", "As", "In", "In", "In", "In", "In", "As", "As", "As", "As", "As", "In", "In", "In", "In", "In", "As", "As", "As", "As", "As", "In", "In", "In", "In", "In", "As", "As", "As", "As", "As", "In", "In", "In", "In", "In", "As", "As", "As", "As", "As", "In", "In", "In", "Sb", "In", "Sb", "Sb", "Sb", "Sb", "Sb", "Sb", "Sb", "Sb", "Sb", "Sb", "Sb", "Sb", "Sb", "Sb", "Sb", "Sb", "Sb", "Sb", "Sb", "Sb", "Sb", "Sb", "Sb", "Sb", "Sb", "Sb", "Sb", "Sb", "Sb", "Sb", "Sb", "Sb", "Sb", "Sb", "Sb", "Sb", "Sb", "Sb", "Sb", "Sb"], "cartesian_positions_angstrom": [[-3.706, 9.356, -14.501], [2.241, 8.547, -14.534], [-4.655, 3.312, -14.457], [-7.245, 6.812, -14.361], [-1.079, 5.979, -14.4], [-7.503, 3.897, -14.199], [-0.554, 9.053, -13.922], [-3.972, 6.464, -13.917], [-1.496, 2.992, -14.24], [2.104, 5.694, -14.012], [-2.621, 6.619, -11.397], [-2.735, 10.89, -11.527], [-7.242, 6.438, -11.252], [2.941, 6.403, -11.328], [-1.47, 2.276, -11.448], [2.18, 8.67, -10.105], [-2.143, 4.412, -9.987], [-6.395, 8.599, -9.89], [-2.228, 8.727, -9.876], [-6.515, 4.278, -9.868], [0.051, 8.641, -8.503], [0.036, 4.431, -8.419], [-4.279, 4.255, -8.415], [4.228, 8.678, -8.379], [-4.332, 8.584, -8.277], [0.011, 10.751, -6.891], [-4.319, 6.394, -6.844], [-4.328, 10.817, -6.859], [-0.012, 2.229, -6.89], [0.008, 6.547, -6.875], [2.16, 6.478, -5.344], [-2.16, 2.16, -5.344], [-2.16, 6.478, -5.344], [-2.16, 10.797, -5.344], [-6.478, 6.478, -5.344], [2.16, 8.638, -3.818], [-2.16, 4.319, -3.818], [-2.16, 8.638, -3.818], [-6.478, 4.319, -3.818], [2.16, 4.319, -3.818], [-4.319, 8.638, -2.29], [0.0, 0.0, -2.29], [0.0, 4.319, -2.29], [0.0, 8.638, -2.29], [-4.319, 4.319, -2.29], [-4.319, 10.797, -0.764], [0.0, 2.16, -0.764], [0.0, 6.478, -0.764], [-4.319, 2.16, -0.764], [-4.319, 6.478, -0.764], [-2.16, 6.478, 0.764], [-2.16, 10.797, 0.764], [-6.478, 6.478, 0.764], [2.16, 6.478, 0.764], [-2.16, 2.16, 0.764], [-2.16, 8.638, 2.29], [-6.478, 4.319, 2.29], [2.16, 4.319, 2.29], [2.16, 8.638, 2.29], [-2.16, 4.319, 2.29], [0.0, 4.319, 3.818], [0.0, 8.638, 3.818], [-4.319, 4.319, 3.818], [-4.319, 8.638, 3.818], [4.319, 8.638, 3.818], [0.0, 6.478, 5.344], [-4.319, 2.16, 5.344], [-4.319, 6.478, 5.344], [-4.319, 10.797, 5.344], [0.0, 2.16, 5.344], [-6.475, 6.432, 6.875], [2.162, 6.48, 6.866], [-2.163, 2.168, 6.86], [-2.164, 6.477, 6.883], [-2.163, 10.796, 6.878], [-6.393, 8.62, 8.357], [-2.183, 4.306, 8.396], [2.079, 8.648, 8.395], [-6.546, 4.288, 8.441], [-2.122, 8.645, 8.429], [0.064, 4.308, 9.8], [-4.354, 4.219, 9.93], [4.19, 8.653, 9.941], [-4.267, 8.652, 9.952], [-0.007, 8.669, 10.034], [-4.307, 6.425, 11.431], [-0.113, 6.396, 11.414], [0.008, 2.232, 11.403], [-4.424, 10.799, 11.514], [-4.365, 2.16, 11.642], [-2.099, 2.917, 12.87], [-2.294, 11.443, 12.99], [-6.497, 5.684, 12.762], [-2.276, 5.873, 13.09], [2.002, 6.016, 12.92], [-1.375, 2.017, 15.525], [2.179, 4.589, 15.406], [-2.988, 11.355, 15.775], [-0.404, 7.997, 15.57], [-3.909, 5.369, 15.754], [2.721, 7.476, 15.93], [-6.782, 5.622, 15.884], [-4.201, 2.19, 16.086], [-3.281, 8.24, 16.036], [-0.686, 4.848, 15.997], [-3.626, 5.155, 19.033], [2.409, 4.301, 19.181], [-0.188, 7.745, 18.989], [-2.759, 11.209, 19.211], [-1.046, 1.692, 19.186], [-0.717, 4.823, 18.868], [-3.328, 8.302, 18.914], [2.727, 7.418, 18.851], [-4.184, 2.229, 18.956], [-6.803, 5.722, 18.848], [-0.412, 4.6, 22.437], [-2.994, 8.038, 22.424], [3.002, 7.193, 22.375], [-3.874, 2.001, 22.358], [-6.449, 5.434, 22.355], [2.45, 4.221, 22.063], [-0.147, 7.672, 21.968], [-2.764, 11.096, 22.129], [-0.994, 1.625, 22.078], [-3.597, 5.084, 22.006], [2.8, 4.192, 25.513], [0.218, 7.647, 25.581], [-2.353, 11.109, 25.565], [-0.64, 1.597, 25.6], [-3.241, 5.042, 25.539], [-2.963, 8.007, 25.396], [3.078, 7.149, 25.286], [-3.824, 1.961, 25.251], [-6.417, 5.441, 25.264], [-0.365, 4.574, 25.385]]}}], "notes_on_the_results": {"notes": ["the relaxation of cell 2 stopped before it had settled, so those values aren't a fully relaxed interface's", "at electron barriers under 0.11 eV the Fermi level is inside r²SCAN's own conduction band, whose electrons may hold the barrier up", "the search could add or remove atoms at the chemical potentials given, as if from a reservoir, and the interface energy includes what that gained; had the two crystals been their only source, with pure elements left over, the same cells would give 0.80 J/m², or less if those elements reacted in turn"]}, "run_times": ["structure search with the learned potential PET-MAD, 3 runs (54 to 135 atoms): 253 to 577 s each on 16 vCPUs (AMD EPYC, Intel Xeon).", "r²SCAN relaxation in our DFT code, 3 runs (54 to 135 atoms): 215 to 564 s each on 16 vCPUs (AMD EPYC).", "r²SCAN single point in our DFT code (100 atoms): 554 s on 16 vCPUs (AMD EPYC).", "r²SCAN single point in our DFT code (54 atoms): 37 s on 16 vCPUs (AMD EPYC).", "r²SCAN single point in our DFT code (135 atoms): 163 s on 60 vCPUs (Intel Xeon)."]}